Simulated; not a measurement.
{"formula": "YSc2PtAu2In3", "space_group": "Amm2", "property": "plasma frequency and Fermi velocity", "method": {"name": "r²SCAN", "program": "The DFT code and BoltzTraP2 26.3.1", "known_error": "In our tests on 28 metals, its plasma frequencies missed the measured ones by 13% in the median and were mostly too high, most of all in the magnets Fe and FeSn, at 1.7 and 2.6 times the measured."}, "notes": ["BoltzTraP2 interpolated the bands from 190 irreducible k-points. The sums over the Fermi surface are at 300 K, without spin–orbit coupling. The plasma frequency is Drude's, unscreened. All electrons are taken to have one mean free path λ, which isn't calculated. Correlations that make electrons heavier are left out."], "values": {"plasma_frequency_eV": 3.46, "rms_fermi_velocity_1e5_m_per_s": 4.73, "resistivity_times_mean_free_path_1e-16_ohm_m2": 20.0, "lowest_plasma_frequency_eV": 2.19, "highest_plasma_frequency_eV": 5.13, "resistivity_times_mean_free_path_along_best_axis_1e-16_ohm_m2": 9.67, "resistivity_times_mean_free_path_along_worst_axis_1e-16_ohm_m2": 44.7}, "structure": {"cell": {"a": 3.756, "b": 13.209, "c": 7.585}, "sites": [["Y", "2a", 0, 0, 0], ["Sc", "4d", 0, 0.1979, 0.4032], ["Pt", "2a", 0, 0, 0.5969], ["Au", "4e", 0.5, 0.1703, 0.1023], ["In", "2b", 0.5, 0, 0.3395], ["In", "4e", 0.5, 0.133, 0.7299]], "relaxed_in": "r²SCAN", "starting_structure": "a calculated one from the Open Quantum Materials Database"}, "ground_state": {"method": "r²SCAN", "program": "dft", "energy_above_hull_meV_per_atom": 8, "magnetic_order": "none"}, "notes_on_the_results": {"notes": ["The plasma frequency is 5.13 eV along a, 2.19 along b and 2.19 along c, with a root mean square of 3.46. On their own k-mesh, these sums have 0.43 states per eV and atom at the Fermi level.", "The resistivity times λ is 9.67 × 10⁻¹⁶ Ω m² along a, 41.9 along c and 44.7 along b, with a harmonic mean of 20.0."]}, "run_times": {"this_property": ["r²SCAN single point with band energies (9 atoms, 256 k-points, bands at 78 k-points): 22 s on 4 vCPUs (AMD EPYC).", "r²SCAN single point with band energies, 2 runs (9 atoms, 256 k-points): 18 s (bands at 190 k-points) and 28 s (bands at 320 k-points) on 16 vCPUs (AMD EPYC).", "BoltzTraP2, band interpolation and Boltzmann transport, 2 runs (9 atoms, 6 bands): 6 s (190 irreducible k-points) and 8 s (78 irreducible k-points) on 4 vCPUs (AMD EPYC).", "Together these used 15 vCPU-minutes."]}}